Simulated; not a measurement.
{"formula": "RbCuBr2F", "space_group": "P2_1/m", "property": "magnetic ground state among collinear orders", "method": {"name": "r²SCAN+U+rVV10 (U = 3 eV on Cu)", "program": "dft", "known_error": "It can choose the wrong order, or give one to a crystal that really has none, and on three antiferromagnets of divalent Cu in our tests, r²SCAN with a U made the strongest coupling 1.3 to 1.9 times the measured one. Its competing phases and elements may have used any of our builds. Put on one zero, their energies agreed within 0.13 meV per atom in nine of ten, but about one magnetic run in fifty ended in another state."}, "notes": ["The moments are spins alone, and a site's is that within a sphere whose radius is about 0.4 of its atom's shortest bond.", "A label such as Br1 counts that element's sites, in the structure's order.", "In our tests on five chlorides and bromides, the gap in r²SCAN with a U was up to 1.5 eV too narrow. We have tested no fluoride, whose gap may be several eV too narrow."], "caution": "Some of these results are doubtful; see the notes after them.", "values": {"magnetic_order": "antiferromagnetic", "kind_of_order_is_decided_in_this_method": true, "net_moment_μB_per_formula_unit": 0.0, "site_moments_μB": {"Cu": [0.61, -0.61], "Br1": [0.11, -0.11], "Br2": [0.08, -0.08], "F": [0.07, -0.07]}, "list_of_orders": [{"order": "the ground state's order (spins opposed in none of the Cu–Cu pairs at 4.00 Å, all at 5.96 Å and all at 6.49 Å)", "energy_meV_per_magnetic_atom": -3.0}, {"order": "spins opposed in none of the Cu–Cu pairs at 4.00 Å, all at 5.96 Å and none at 6.49 Å", "energy_meV_per_magnetic_atom": -3.0}, {"order": "spins opposed in all of the Cu–Cu pairs at 4.00 Å, all at 5.96 Å and none at 6.49 Å", "energy_meV_per_magnetic_atom": -0.6}, {"order": "spins opposed in all of the Cu–Cu pairs at 4.00 Å, all at 5.96 Å and all at 6.49 Å", "energy_meV_per_magnetic_atom": -0.6}, {"order": "parallel spins", "energy_meV_per_magnetic_atom": 0}]}, "structure": {"cell": {"a": 7.301, "b": 4.262, "c": 8.212, "beta": 107.03}, "sites": [["Rb", "2e", 0.1109, 0.25, 0.3178], ["Cu", "2e", 0.3767, 0.25, 0.79], ["Br", "2e", 0.6012, 0.25, 0.3715], ["Br", "2e", 0.7005, 0.25, 0.956], ["F", "2e", 0.1152, 0.25, 0.6913]], "relaxed_in": "r²SCAN+U+rVV10 (U = 3 eV on Cu)", "starting_structure": "a calculated one from the Alexandria database"}, "ground_state": {"method": "r²SCAN+U+rVV10", "program": "dft", "energy_above_hull_meV_per_atom": 49}, "notes_on_the_results": {"notes": ["By their coarse meshes of k-points, the list's energies can be several meV off.", "The crystal's relaxation moved far from the starting structure.", "Spins are parallel out to 4.26 Å, and opposed in all of the Cu–Cu pairs at 5.96 Å and in all at 6.49 Å. The spins form (001) layers 3.3 to 4.6 Å apart, two up and two down.", "This is the lowest state found from 17 collinear starts. The list's distances and energies, per Cu, are from rougher runs with fewer k-points, on the structure relaxed from parallel spins. With the full k-points, and relaxed only where that promised a gain, this state lies 2.7 meV per Cu below parallel spins. Relaxing this order promised next to no gain, so its structure is the one to which the parallel start relaxed. The list leaves out further states, from −0.1 up.", "The electrons with a U may settle in several states, and this is the lowest that a search found in this cell."]}}